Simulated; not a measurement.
{"formula": "C16H14N4O6", "space_group": "P2_1/c", "property": "point defect", "of": {"defect": "N vacancy", "site": ["N", "4e", 0.3699, 0.1432, 0.9908]}, "method": {"name": "r²SCAN+rVV10 supercell at one k-point, searched from several starting structures in PBEsol, corrected for its size, and set against HSE06's band edges", "program": "VASP 6.6.1, with our DFT code for the band edges and the permittivity, and pydefect 0.10.1 for the correction", "known_error": "Seven anion vacancies' levels were 0.6 eV from measured ones on average; formation energies were 0.5 eV off for Schottky and Frenkel pairs, nearly all in halides, and a like calculation of neutral oxygen vacancies was 0.8 eV off."}, "notes": ["Charges from +3 to −1 were calculated, in a supercell of 160 atoms whose images lie 10.7 Å apart. There, at one mean-value k-point, away from Γ, VASP relaxed 15 defect structures with PBEsol, and then, with r²SCAN+rVV10, the best at each charge that the defect held. A relaxation stops, often at its first step in the second functional, once it is predicted to gain under 4 meV more in the first or 8 meV in the second, and that gain is counted. One that runs out of steps may have up to 50 meV left. The size correction (after Kumagai and Oba) uses a static permittivity of 4.0 to 6.3 by axis. Of two sites it is on the one that is lowest at a charge of +1, by 1.42 eV in PBEsol. Its other charges were started only there, and on another site its levels may differ.", "Only the nearest neighbours are listed, so longer bonds may be left out."], "caution": "Some of these results are doubtful; see the notes after them.", "values": {"stable_charges": null, "transition_levels": null, "formation_energy_with_fermi_level_at_valence_band_top_eV": null, "formation_energy_with_fermi_level_in_mid_gap_eV": null}, "structure": {"cell": {"a": 13.279, "b": 5.354, "c": 10.895, "beta": 110.24}, "sites": [["C", "4e", 0.0016, 0.114, 0.0776], ["C", "4e", 0.0761, 0.064, 0.0072], ["C", "4e", 0.2057, 0.6133, 0.2076], ["C", "4e", 0.2301, 0.5391, 0.8464], ["C", "4e", 0.3065, 0.6453, 0.1997], ["C", "4e", 0.3325, -0.0003, 0.3435], ["C", "4e", 0.3706, 0.6615, 0.7691], ["C", "4e", 0.4042, 0.2065, 0.4159], ["H", "4e", 0.0932, 0.7458, 0.291], ["H", "4e", 0.1516, 0.0361, 0.6594], ["H", "4e", 0.192, 0.0773, 0.3993], ["H", "4e", 0.2936, 0.1447, 0.9926], ["H", "4e", 0.3353, 0.5176, 0.1422], ["H", "4e", 0.4184, -0.0058, 0.0321], ["H", "4e", 0.4506, 0.634, 0.7665], ["O", "4e", 0.0064, 0.2535, 0.172], ["O", "4e", 0.1674, 0.1425, 0.0192], ["O", "4e", 0.4932, 0.2303, 0.4037], ["N", "4e", 0.171, 0.7299, 0.7801], ["N", "4e", 0.3699, 0.1432, 0.9908]], "relaxed_in": "r²SCAN+rVV10", "starting_structure": "a measured one from the Crystallography Open Database"}, "ground_state": {"method": "r²SCAN+rVV10", "program": "our DFT code", "energy_above_hull_meV_per_atom": 229, "magnetic_order": "none"}, "notes_on_the_results": {"notes": ["The band edges are HSE06's, by our DFT code, 2.6 eV apart. Aligned by the mean electrostatic potential, HSE06's valence-band top lies 0.74 eV below r²SCAN+rVV10's, and its conduction-band bottom 0.42 eV above r²SCAN+rVV10's, whose gap is 1.47 eV with the supercell's settings. Unless it is said below, a deep level stays put while those edges move, so its depth changes by that edge's shift.", "The defect's levels aren't settled, since at a charge of −1 a run didn't finish or didn't settle.", "The study goes on without counting those runs of the defect, so none of the numbers below is settled. As the Fermi level rises through the gap, the defect's charge goes from +1 to 0. (+1/0) lies 0.74 eV above the valence-band top and 1.89 eV below the conduction-band bottom. A missing state could only deepen the donor level.", "At a charge of +1, one O atom nearby moves 1.0 Å towards the site, and then has 1 C at 1.25 Å and 1 H at 1.46 Å, and 4 atoms have between them formed 1 H–O bond of 1.05 Å and 1 C–H bond of 1.10 Å. At a charge of 0, with one unpaired electron and 59% of the atoms' spin on three C, one O atom nearby moves 1.0 Å towards the site, and then has 1 H at 1.03 Å, and 4 atoms have between them formed 1 H–O bond of 1.03 Å and 1 C–H bond of 1.09 Å.", "Formation energy, not settled: 1.65 eV with the Fermi level in mid-gap (0.91 eV at the valence-band top and 1.65 eV at the conduction-band bottom), with a chemical potential, counted from the element at 0 K, of −0.30 eV for N, in equilibrium with elemental C, solid NH₄CH₂O₂N from the Materials Project, solid NH₄HCO₃ from the Materials Project and solid (NH₄)₄(CO₃)(HCO₃)₂·H₂O from the Materials Project. By these energies the crystal can't form from H₂, N₂ and O₂ at 1000 K and 1 bar (−0.71 eV for H, −1.03 eV for N and −1.10 eV for O), so, of the growths that its competing phases allow, the one that needs the least of those gases is taken, whether or not it is the best. These energies put the crystal 229 meV per atom above its competing phases of other formulas, so it is taken as level with them, which narrows the chemical potentials' range or fixes them.", "At a charge of +1 the defect can capture an electron from the conduction-band bottom, which frees 1.89 eV. Its luminescence isn't settled, since its levels aren't, so these numbers are only for information. The atoms then move, by 1.8 amu^½ Å in mass-weighted distance, and give 0.74 eV to phonons, so the emission peaks at 1.15 eV. Of that relaxation, 0.18 eV is the correction for the cell's size, mostly for the ions' polarisation beyond it. The motion and its forces are only those within the cell. By the forces that set off that motion, the phonons' mean energy is 97 meV, and so the Huang–Rhys factor is 7.6. That makes the band 0.63 eV wide at half its height in the cold, and 0.64 eV at 300 K. The two states' parabolas cross 0.45 eV up, which is the classical barrier to capture without light. Any error in HSE06's gap passes into these energies.", "At a charge of −1 at least one starting structure didn't settle, or rearranged the whole cell, and is left out.", "The remaining notes are on the crystal's structure and ground state.", "Its volume ends 5% smaller than in the measured structure from which it began. The calculation leaves out thermal and zero-point expansion.", "In our tests on crystals of molecules, so narrow a gap in r²SCAN+rVV10 was typically 25 to 40% narrower than HSE06's, which may itself be too narrow."]}, "run_times": {"this_property": ["Our DFT code, r²SCAN single point, 2 runs (80 atoms): 7 s (18 k-points) and 14 s (60 k-points) on 16 vCPUs (AMD EPYC).", "Our DFT code, r²SCAN single point with band energies, 4 runs (80 atoms): from 8 s (18 k-points, bands at 8 k-points) to 24 s (18 k-points, bands at 46 k-points) on 16 vCPUs (AMD EPYC), summing to 59 s.", "Our DFT code, HSE06 single point with band energies (80 atoms, 18 k-points, bands at 3 k-points): 4.7 min on 32 vCPUs (Intel Xeon).", "Our DFT code, r²SCAN DFPT Γ-point phonons, permittivity and Born charges with their ground state (80 atoms, 30 k-points, further k-points of its own for the field's response): 3.8 min on 16 vCPUs (AMD EPYC).", "pydefect, finite-size charge corrections, 16 runs: 2 to 4 s each on 4 vCPUs (AMD EPYC), summing to 43 s.", "Its runs, timed or not, include those on the perfect crystal, and any on an element, but not those behind its hull of competing phases."]}}